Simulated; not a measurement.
{"formula": "Lu3ScO6", "space_group": "R-3", "property": "point defect", "of": {"defect": "Mg on Sc's site", "site": ["Sc", "3a", 0, 0, 0]}, "method": {"name": "r²SCAN supercell at one k-point, searched from several starting structures in PBEsol, corrected for its size, and set against HSE06's band edges", "program": "VASP 6.6.1, with our DFT code for the band edges and the permittivity, and pydefect 0.10.1 for the correction", "known_error": "Twenty-four acceptors' levels were 0.26 eV from measured ones on average, and mostly too deep; formation energies were 0.5 eV off for Schottky and Frenkel pairs, nearly all in halides, and a like calculation of neutral oxygen vacancies was 0.8 eV off."}, "notes": ["This Mg has no valence electron left to give once the defect's charge is −1, so at +1 the further holes are on the host's atoms. Only the nearest neighbours are listed, so longer bonds may be left out.", "The remaining notes are on the crystal's structure and ground state.", "The gap in r²SCAN is typically 20 to 30% too narrow, by our tests."], "caution": "Some of these results are doubtful; see the notes after them.", "values": {"stable_charges": null, "transition_levels": null, "formation_energy_with_fermi_level_at_valence_band_top_eV": null, "formation_energy_with_fermi_level_in_mid_gap_eV": null}, "structure": {"cell": {"a": 9.266, "c": 10.786}, "sites": [["Lu", "18f", 0.0411, 0.2666, 0.2062], ["Sc", "3a", 0, 0, 0], ["Sc", "3b", 0, 0, 0.5], ["O", "18f", 0.0258, 0.2112, 0.4024], ["O", "18f", 0.0279, 0.1865, 0.8771]], "relaxed_in": "r²SCAN", "starting_structure": "a guess, made by putting other elements into another crystal's structure, and relaxing or resizing it with learned potentials"}, "ground_state": {"method": "r²SCAN", "program": "our DFT code", "energy_above_hull_meV_per_atom": 0, "magnetic_order": "none"}, "notes_on_the_results": {"notes": ["Charges from +3 to −1 were calculated, in a supercell of 80 atoms whose images lie 10.8 Å apart. There, at one mean-value k-point, away from Γ, VASP relaxed 17 defect structures with PBEsol, and then, with r²SCAN, the best at each charge that the defect held. A relaxation stops, often at its first step in the second functional, once it is predicted to gain under 4 meV more in the first or 8 meV in the second, and that gain is counted. One that runs out of steps may have up to 50 meV left. The size correction (after Kumagai and Oba) uses a static permittivity of 11.4 to 13.1 by axis. Of two sites it is on the one that is lowest at a charge of −1, by 0.19 eV in PBEsol. Its other charges were started only there, and on another site its levels may differ.", "The band edges are HSE06's, by our DFT code, 6.0 eV apart. Aligned by the mean electrostatic potential, HSE06's valence-band top lies 0.88 eV below r²SCAN's, and its conduction-band bottom 0.29 eV above r²SCAN's, whose gap is 4.78 eV with the supercell's settings. Unless it is said below, a deep level stays put while those edges move, so its depth changes by that edge's shift.", "The defect's levels aren't settled, since r²SCAN puts Lu's 4f levels so high that they make much of the valence-band top, and would take a hole that belongs elsewhere.", "What follows is what came out all the same, and none of it is settled. As the Fermi level rises through the gap, the defect's charge goes from +1 to 0, then −1. (+1/0) isn't settled: it comes out 0.13 eV above the valence-band top and 5.82 eV below the conduction-band bottom, but would move towards the trapped hole's level by as much as that one is too deep. The crossing (+1/−1) doesn't depend on that, and lies 0.50 eV above the valence-band top. (0/−1) lies 0.87 eV above the valence-band top and 5.08 eV below the conduction-band bottom: its hole traps itself on a pair of O that were 2.80 Å apart. That comes from the closed shell's own orbital, counted from the band edge, which avoids the self-interaction that spreads such a carrier. This level moves with that edge, so HSE06's shift is no part of its depth. In our tests a carrier that spreads this far over its neighbours came out 0.2 to 0.3 eV too deep in a cell of the usual size.", "At a charge of −1, it has 6 O at 2.08 Å, where Sc had 6 O at 2.09 Å. At a charge of +1, it has 6 O at 1.96 to 2.11 Å, where Sc had 6 O at 2.09 Å, and 2 O atoms have moved 0.6 to 0.7 Å off their sites, and two O have formed a bond of 1.56 Å. At a charge of 0 the defect has the trapped hole. It is shared by two O, which close from 2.80 to 2.61 Å and hold 30% of its orbital each.", "Formation energy, not settled: −0.33 eV with the Fermi level in mid-gap (1.64 eV at the valence-band top and −3.30 eV at the conduction-band bottom), under the conditions of growth that favour the defect most, with chemical potentials, counted from the elements at 0 K, of −4.85 eV for Mg and −8.00 eV for Sc, in equilibrium with O₂ gas at 1000 K and 1 bar, solid Lu₂O₃ from the Materials Project and solid MgO from the Materials Project. Where the energy is below zero, the defect would form until it had moved the Fermi level.", "At a charge of 0 the defect can capture an electron from the conduction-band bottom, which frees 5.08 eV. Its luminescence isn't settled, since its levels aren't, so these numbers are only for information. The atoms then move, by 2.1 amu^½ Å in mass-weighted distance, and give 0.77 eV to phonons, so the emission peaks at 4.30 eV. Of that relaxation, 0.32 eV is the correction for the cell's size, mostly for the ions' polarisation beyond it. The motion and its forces are only those within the cell. By the forces that set off that motion, the phonons' mean energy is 57 meV, and so the Huang–Rhys factor is 14. That makes the band 0.49 eV wide at half its height in the cold, and 0.55 eV at 300 K. The two states' parabolas cross 6.0 eV up, which is the classical barrier to capture without light. Any error in HSE06's gap passes into these energies."]}, "run_times": {"this_property": ["Our DFT code, r²SCAN single point (20 atoms, 54 k-points): 12 s on 4 vCPUs (AMD EPYC).", "Our DFT code, HSE06 single point (20 atoms, 3×3×3 k-mesh): 44 s on 16 vCPUs (AMD EPYC).", "Our DFT code, r²SCAN single point with band energies (20 atoms, 81 k-points, bands at 4 k-points): 15 s on 4 vCPUs (AMD EPYC).", "Our DFT code, r²SCAN DFPT Γ-point phonons, permittivity and Born charges with their ground state (20 atoms, 54 k-points, further k-points of its own for the field's response): 61 s on 16 vCPUs (AMD EPYC).", "pydefect, finite-size charge corrections, 22 runs: 2 to 4 s each on 4 vCPUs, summing to 51 s.", "Its runs, timed or not, include those on the perfect crystal, and any on an element, but not those behind its hull of competing phases."]}}